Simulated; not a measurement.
{"material": "amorphous InGaZnO₄", "defect": "Ni in place of Zn", "method": "These results are calculated by density functional theory, in the hybrid HSE06 unless a key names another functional. The film is modelled by 6 periodic cells, with no surface, which were chosen from 8 for a low energy and a wide gap. First the learned potential PET-MAD-S 1.6 quenched them from the melt at about 60 K/ps, with springs to keep hot anions from pairing. r²SCAN then aged each by keeping whichever of over 100 local disturbances lowered it, and r²SCAN+rVV10 relaxed it to zero stress. Plain r²SCAN then relaxed its atoms once more. Each site is a random Zn atom of a cell. The film only relaxes about the defect, and isn't melted or annealed with it, so an impurity that was there during growth may be bonded otherwise. Our plane-wave PAW DFT code relaxed each charge at fixed volume and spin, first in r²SCAN (500 eV) from distorted starts and from the neighbouring charges' structures, and then in HSE06 (450 eV) from the best of those, and at some sites also from the bond that two holes make in the cell with nothing added, at the k-point (¼, ¼, ¼), with Γ too for the band edges. Spin–orbit coupling and zero-point motion are left out. Charged cells have Kumagai and Oba's correction, and vertical levels that of Gake et al., both in our own code, with the film's dielectric constants from perturbation theory in r²SCAN, at Γ in one to three of its cells. A carrier that is trapped away from the defect gets a point charge of its own, even in a neutral cell. Where such a neutral has one pair and no spin, the defect's point charge is shifted by the dipole of the ions' moves. With a distant carrier the correction is rough, and can be off by more than the error stated below.", "known_error": "In our tests, mostly on vacancies, H and main-group guests in oxides and nitrides, a site's thermodynamic level in HSE06 moved by 0.05 eV in VASP at the same structures (root mean square), by 0.2 in a cell four times as large, and by 0.2 with 60% more starts, which moved a mean of six sites by 0.1. Most hardly moved, and a few by 1 eV or more. Those starts moved HSE06's vertical levels by 0.4 eV, and formation energies in both HSE06 and r²SCAN by 0.2, apart from two sites in Si₃N₄. Where we compared them, HSE06's gaps of such cells lay from about 1.5 eV under measured ones (SiO₂ and AlN) to about 1 over (Nb₂O₅), so whether a level near an edge is in a real film's gap isn't settled.", "check_against_measurements": "In HSE06, eleven vertical levels in amorphous oxides were 0.9 eV from measured absorption, photoemission and detrapping energies (root mean square), which misses our bar of 0.6, though an absorption also has the attraction that these leave out. The error in a change was 1.2 eV, against 2.1 for predicting none. HSE06's thermodynamic levels in two silicate glasses failed against redox potentials in melts: under 80% of pairs were in order, and changes were worse than predicting none. A melt compensates each charge and these cells don't, and the errors follow the defect's charge, by about 1 eV for each unit.", "definitions": "A level is the Fermi level at which two relaxed charges are equal in energy, whatever barrier lies between them. A vertical level keeps the atoms of its first charge, and has no attraction between electron and hole. Each method's edges are its own highest filled and lowest empty levels of the same cell with nothing added. They can be tail states, and they and the film's own traps can lie on the miscoordinated atoms that a fast quench leaves. U is the level at which a charge gains an electron less that at which it loses one. It is given only at sites where every carrier is on or beside the defect, and the spin on the Ni changes in both steps with no bond between anions made or broken, so its mean needn't be the difference of the mean levels. A carrier counts as spread if under about half of it lies in a sphere of 15 atoms' volume. So small a cell can't hold a shallow, hydrogen-like state. A state with no unpaired electron is spin-restricted. Each method has its own state of each charge, which is the lowest that it found before any correction, except that one with a spread carrier has to be 0.7 eV lower to count, and one with a carrier trapped elsewhere 0.5 eV. Charges that weren't tried can be lower, as the film itself can trap further carriers. A bond is any contact within 0.45 Å of the covalent radii's sum that no third atom bridges at over 80°. But two cations, or two anions, that have two N or O neighbours in common count as bonded only if they share a filled orbital near the gap. Formation energies have the Fermi level at the method's own valence edge, and exchange atoms with fcc Ni and hcp Zn. They leave out what the glass itself gained, where undoing the defect shows a gain. If the Ni held all the change, its formal valence would be the charge plus 2.", "charges_tried": ["+2", "+1", "0", "−1"], "sites": 6, "levels": [{"charges": "+2/+1", "above_valence_edge_in_hse06_ev": null, "below_conduction_edge_in_hse06_ev": null, "above_valence_edge_by_site_in_hse06_ev": [null, -0.04, null, 1.24, 1.0, 1.59], "above_valence_edge_where_all_carriers_are_on_or_beside_the_defect_in_hse06_ev": null, "above_valence_edge_in_r2scan_ev": null, "notes_on_hse06": ["At 3 of the 6 sites a carrier lies mainly on the film's atoms beyond the defect's first neighbours at charge +2, in a trap that the film has anyway or that the defect made.", "At 2 of the 6 sites there is no value, as at charge +2 two holes may do better in the bond that they make in the cell with nothing added, which the search didn't settle.", "At 1 of the 6 sites it lies below the valence edge, so charge +2 is at best metastable."]}, {"charges": "+1/0", "above_valence_edge_in_hse06_ev": {"mean": 0.98, "standard_deviation": 0.36, "sites": 6}, "below_conduction_edge_in_hse06_ev": {"mean": 1.71, "standard_deviation": 0.37, "sites": 6}, "above_valence_edge_by_site_in_hse06_ev": [1.24, 1.49, 1.0, 0.53, 0.64, 0.99], "above_valence_edge_in_r2scan_ev": {"mean": 0.61, "standard_deviation": 0.32, "sites": 6}}, {"charges": "0/−1", "above_valence_edge_in_hse06_ev": null, "below_conduction_edge_in_hse06_ev": null, "above_valence_edge_by_site_in_hse06_ev": [null, null, null, null, null, null], "notes_on_hse06": ["At all 6 sites there is no value, as a carrier is spread over the cell at charge −1."]}, {"charges": "+2/0", "above_valence_edge_in_hse06_ev": null, "below_conduction_edge_in_hse06_ev": null, "above_valence_edge_by_site_in_hse06_ev": [null, 0.72, null, 0.89, 0.82, 1.29], "above_valence_edge_where_all_carriers_are_on_or_beside_the_defect_in_hse06_ev": null, "above_valence_edge_in_r2scan_ev": null, "notes_on_hse06": ["At 3 of the 6 sites a carrier lies mainly on the film's atoms beyond the defect's first neighbours at charge +2, in a trap that the film has anyway or that the defect made.", "At 2 of the 6 sites there is no value, as at charge +2 two holes may do better in the bond that they make in the cell with nothing added, which the search didn't settle."]}], "vertical_levels": [{"from_charge": "+2", "to_charge": "+1", "above_valence_edge_in_hse06_ev": null, "below_conduction_edge_in_hse06_ev": null, "above_valence_edge_by_site_in_hse06_ev": [null, 0.87, null, null, null, null], "notes_on_hse06": ["At 5 of the 6 sites there is no value, as a carrier lay away from the defect, the orbital nearest the gap wasn't the defect's, the changed state wasn't found on it, a calculation failed, or a relaxed state is in doubt. Any mean leaves such sites out."]}, {"from_charge": "+1", "to_charge": "0", "above_valence_edge_in_hse06_ev": {"mean": 2.17, "standard_deviation": 0.43, "sites": 6}, "below_conduction_edge_in_hse06_ev": {"mean": 0.52, "standard_deviation": 0.46, "sites": 6}, "above_valence_edge_by_site_in_hse06_ev": [2.28, 2.8, 2.23, 1.54, 1.86, 2.29], "notes_on_hse06": ["At 1 of the 6 sites it lies within the conduction band."]}, {"from_charge": "0", "to_charge": "+1", "above_valence_edge_in_hse06_ev": {"mean": 0.05, "standard_deviation": 0.21, "sites": 4}, "below_conduction_edge_in_hse06_ev": {"mean": 2.66, "standard_deviation": 0.25, "sites": 4}, "above_valence_edge_by_site_in_hse06_ev": [0.24, 0.22, -0.09, null, null, -0.17], "notes_on_hse06": ["At 2 of the 6 sites it lies within the valence band.", "At 2 of the 6 sites there is no value, as a carrier lay away from the defect, the orbital nearest the gap wasn't the defect's, the changed state wasn't found on it, or a calculation failed. Any mean leaves such sites out."]}], "u_by_charge_in_hse06_ev": {"+1": null}, "states_in_hse06": [{"charge": "+2", "sites_by_where_its_carriers_lie": null, "sites_where_it_is_the_lowest_of_the_charges_tried_somewhere_in_the_gap": 3, "sites_where_the_lowest_charge_is_unknown_as_one_has_no_energy": 2, "sites_by_unpaired_electrons": null, "sites_by_element_with_most_spin": null, "sites_with_a_new_bond_between_anions": null, "spin_on_the_added_Ni_where_the_state_has_unpaired_electrons": null, "bonds_of_the_added_Ni": null, "formation_energy_in_r2scan_ev": null}, {"charge": "+1", "sites_by_where_its_carriers_lie": {"on or beside the defect": 6}, "sites_where_it_is_the_lowest_of_the_charges_tried_somewhere_in_the_gap": 1, "sites_where_the_lowest_charge_is_unknown_as_one_has_no_energy": 2, "sites_by_unpaired_electrons": {"3": 3, "1": 3}, "sites_by_element_with_most_spin": {"Ni": 6}, "spin_on_the_added_Ni_where_the_state_has_unpaired_electrons": {"mean": 1.53, "standard_deviation": 0.62, "sites": 6}, "bonds_of_the_added_Ni": {"O": {"mean_number": 4.7, "mean_length_angstrom": 1.92}}, "formation_energy_in_r2scan_ev": {"mean": 0.64, "standard_deviation": 0.48, "sites": 6}}, {"charge": "0", "sites_by_where_its_carriers_lie": {"on or beside the defect": 6}, "sites_where_it_is_the_lowest_of_the_charges_tried_somewhere_in_the_gap": 4, "sites_where_the_lowest_charge_is_unknown_as_one_has_no_energy": 2, "sites_by_unpaired_electrons": {"2": 6}, "sites_by_element_with_most_spin": {"Ni": 6}, "spin_on_the_added_Ni_where_the_state_has_unpaired_electrons": {"mean": 1.75, "standard_deviation": 0.02, "sites": 6}, "bonds_of_the_added_Ni": {"O": {"mean_number": 4.5, "mean_length_angstrom": 2.03}}, "formation_energy_in_r2scan_ev": {"mean": 1.25, "standard_deviation": 0.25, "sites": 6}}, {"charge": "−1", "sites_by_where_its_carriers_lie": {"some spread over the cell": 6}, "sites_where_it_is_the_lowest_of_the_charges_tried_somewhere_in_the_gap": 0, "sites_where_the_lowest_charge_is_unknown_as_one_has_no_energy": 2}], "film": {"cells": 6, "atoms_in_a_cell": {"Ga": 15, "In": 15, "O": 60, "Zn": 15}, "atoms_of_all_its_cells_by_number_of_bonds_in_r2scan": {"Ga": {"4": 48, "5": 37, "6": 5}, "In": {"5": 43, "6": 47}, "O": {"2": 1, "3": 147, "4": 210, "5": 2}, "Zn": {"3": 1, "4": 60, "5": 28, "6": 1}}, "density_in_r2scan_rvv10_g_per_cm3": 6.09, "static_dielectric_constant_in_r2scan": 12.78, "electronic_dielectric_constant_in_r2scan": 4.14, "gap_in_hse06_ev": 2.69, "gap_in_r2scan_ev": 1.5, "cells_found_to_trap_one_hole_stably_with_nothing_added_in_hse06": "6 of 6", "level_of_that_hole_above_valence_edge_in_hse06_ev": {"mean": 0.62, "standard_deviation": 0.11, "sites": 6}, "cells_found_to_trap_one_electron_stably_with_nothing_added_in_hse06": "0 of 6"}, "run_times": ["a batch of r²SCAN relaxations in our DFT code, 100 runs (105 atoms): 16 to 1,086 s each on 16 vCPUs (AMD EPYC).", "a batch of r²SCAN single points in our DFT code, 6 runs (105 atoms): 10 to 14 s each on 16 vCPUs (AMD EPYC).", "a batch of HSE06 relaxations in our DFT code, 39 runs (105 atoms): 70 to 3,001 s each on 16 vCPUs (AMD EPYC).", "a batch of HSE06 single points in our DFT code, 12 runs (105 atoms): 35 to 939 s each on 16 vCPUs (AMD EPYC).", "a further HSE06 relaxation in our DFT code, 6 runs (105 atoms): 407 to 800 s each on 16 vCPUs (Intel Xeon).", "a further r²SCAN relaxation in our DFT code, 4 runs (105 atoms): 50 to 230 s each on 16 vCPUs (Intel Xeon).", "a further HSE06 relaxation in our DFT code, 2 runs (105 atoms): 1,323 to 1,348 s each on 8 vCPUs (Intel Xeon)."]}